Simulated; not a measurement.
{"formula": "Ni2Cu3Zn4", "space_group": "C2/m", "property": "orbital make-up of the electronic states", "method": {"name": "r²SCAN, with Löwdin's projections of the states", "program": "our DFT code", "known_error": "In our tests on 61 crystals, our DFT code and VASP agreed within 0.05 eV on a centre and 1 point on a share nine times in ten, but another choice of orbitals often changes a share by 10 to 60% of itself, and typically moves a centre by 0.1 eV, or by 0.3 for an early metal's d and 0.7 for a metal's p."}, "notes": ["Our DFT code projects the states on free atoms' orbitals, made orthogonal by Löwdin's method, and our own script averages over energy, so counts and shares are approximate.", "A shell's centre is the mean energy of the middle 80% of its filled states, over all its element's atoms, and its marks are the means around their 10% and 90% points. Its count includes its share of the bonds, so a formally empty shell has one too.", "In our tests against measurement (in arXiv:1505.05245 and arXiv:2007.11150), r²SCAN put the d states of Zn and Cd 1.6 to 3.2 eV too high.", "Energies are from the Fermi level, and states are counted down to −12 eV, or −17 for Zn 3d. A shell may have gaps between its marks, so its centre is a mean and needn't be a level. Weight in a distant band can pull a mark far out, and the centre too.", "Densities of states are of both spins, and are converged to about 5%, except beside narrow peaks and in dips. Those at the Fermi level are averaged over about 0.1 eV, so beside a steep edge they take in its tail."], "caution": "Some of these results are doubtful; see the notes after them.", "structure": {"cell": {"a": 7.747, "b": 3.734, "c": 7.633, "beta": 103.27}, "sites": [["Ni", "4i", 0.3342, 0, 0.7811], ["Cu", "2a", 0, 0, 0], ["Cu", "4i", 0.3323, 0, 0.4422], ["Zn", "4i", 0.0057, 0, 0.3333], ["Zn", "4i", 0.3339, 0, 0.1125]], "relaxed_in": "r²SCAN", "starting_structure": "a calculated one from the Alexandria database"}, "values": {"filled_shells": {"Ni 3d": {"electrons_per_atom": 9.1, "centre_eV": -1.65, "lower_mark_eV": -3.4, "upper_mark_eV": -0.9}, "Cu 3d": {"electrons_per_atom": 9.8, "centre_eV": -3.34, "lower_mark_eV": -4.5, "upper_mark_eV": -2.1}, "Zn 3d": {"electrons_per_atom": 10.0, "centre_eV": -7.66, "lower_mark_eV": -8.1, "upper_mark_eV": -7.0}}, "states_at_the_fermi_level_per_eV_per_atom": 0.29, "mean_states_per_eV_per_atom_in_ranges_from_the_fermi_level": {"−1.5 to 0 eV": 0.96, "−0.3 to 0 eV": 0.32, "0 to 0.3 eV": 0.3, "0 to 1.5 eV": 0.28}, "shares_at_the_fermi_level_percent": {"Ni 3d": 33, "Cu 3d": 8, "Zn 3d": 1, "the rest": 58}, "states_at_the_fermi_level_per_eV_per_atom_of_its_element": {"Ni 3d": 0.42, "Cu 3d": 0.072, "Zn 3d": 0.008}}, "ground_state": {"method": "r²SCAN", "program": "our DFT code", "energy_above_hull_meV_per_atom": 22, "magnetic_order": "none"}, "notes_on_the_results": {"notes": ["Within 1.5 eV of the Fermi level the density of states, per eV and atom and averaged over about 0.1 eV, is highest (2.76) at −1.40 eV. It stays above half of that from −1.73 to −1.18 eV, which reaches beyond those 1.5 eV. Within 1.5 eV of the Fermi level it is lowest (0.22) at the upper end of that range.", "The rest of the states lies in shells that aren't named, such as most elements' outer s, or in no orbital, as between the atoms. At the Fermi level it is so large that the named shells are a poor description. Most metals' empty p shells aren't projected on, so their neighbours' counts and shares take in part of that weight."]}, "run_times": {"this_property": ["Our DFT code, r²SCAN single point with density of states (9 atoms, 605 k-points, 3,600-point k-mesh for the density of states): 47 s on 16 vCPUs (AMD EPYC)."]}}